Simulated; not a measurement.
{"formula": "SrMgAu", "space_group": "Pnma", "property": "surface energy and work function", "of": {"face": "(1 0 1)", "termination": "SrAu, with Sr at 0.39 Å beneath it as cut"}, "method": {"name": "r²SCAN on a slab", "program": "dft", "known_error": "In our r²SCAN tests, work functions were 0.2 eV too low on average and up to 0.7 (37 faces of 16 crystals), and five elements' mean surface energies within 21% of measurement; compounds' are untested."}, "notes": ["The surface stress is rough: in our test on one face of a metal, it went from 0.8 to 1.9 N/m with the mesh and the thickness.", "The cut breaks 11.2 Sr–Au (3.26 to 3.34 Å), 11.2 Sr–Mg (3.58 to 3.77 Å), 7.4 Sr–Sr (3.94 Å) and 3.7 Mg–Au (3.06 Å) bonds per nm², for the two new faces together.", "The slab is bare and stoichiometric. A learned potential (PET-OMat) chose its cut and starting positions, from which r²SCAN relaxed it. A reconstruction may have been missed, and no other thickness was tried.", "The values leave out spin–orbit coupling."], "structure": {"cell": {"a": 7.757, "b": 4.536, "c": 8.963}, "sites": [["Sr", "4c", 0.0356, 0.25, 0.177], ["Mg", "4c", 0.1337, 0.25, 0.559], ["Au", "4c", 0.274, 0.25, 0.8781]], "relaxed_in": "r²SCAN", "starting_structure": "a calculated one from the Materials Cloud three-dimensional crystals database, as copied in the data set Massive Atomic Diversity", "slab": {"atoms": 24, "thickness_A": 11.7, "surface_cell": {"a": 4.54, "b": 11.85, "gamma": 90.0}}}, "values": {"surface_energy_J_per_m2": 0.58, "work_function_eV": 2.58, "tensile_surface_stress_averaged_over_directions_N_per_m": 0.8, "outer_atoms_move_out_from_slab_middle_A": {"Au": -0.36, "Sr": 0.05}}, "ground_state": {"method": "r²SCAN", "program": "dft", "energy_above_hull_meV_per_atom": 0, "magnetic_order": "none"}, "run_times": {"this_property": ["The learned potential PET-OMat, first guess at the structure, which DFT may not use (12 atoms): 9 s on 4 vCPUs (Intel Xeon).", "The learned potential PET-OMat, screening and relaxations of candidate slabs, 3 runs (at most 112 atoms): from 31 s (1 face) to 3.0 min (13 faces) on 16 vCPUs (AMD EPYC), summing to 4.2 min.", "r²SCAN relaxation in a fixed cell, 3 runs (24 atoms, cell with vacuum, 4 steps): from 27 s (40 k-points) to 38 s (32 k-points) on 16 vCPUs, summing to 96 s.", "r²SCAN single point, 6 runs: from 14 s (12 atoms, 756 k-points) to 54 s (24 atoms, 84 k-points, cell with vacuum) on 16 vCPUs, summing to 3.1 min.", "Together these used 2.4 vCPU-hours.", "These runs were for 3 cuts of its faces together."]}}